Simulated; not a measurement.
{"formula": "Co2Si", "space_group": "Pnma", "property": "relaxed structure and ground state", "method": {"name": "RPBE", "program": "dft", "in_general": "The crystal is relaxed with density functional theory in a plane-wave PAW code, using RPBE, a GGA functional, with spin. DFT starts from a learned potential's guess (PET-MAD or PET-OMat) where that lies near the starting structure, and from the starting structure too where the guess goes far. A few collinear magnetic orders are tried wherever a moment survives, and the relaxation keeps the starting symmetry unless such an order lowers it. All this is at 0 K, for perfectly ordered crystals, without zero-point energy, spin–orbit coupling, a Hubbard U or long-range dispersion forces."}, "structure": {"cell": {"a": 4.933, "b": 3.742, "c": 7.081}, "sites": [["Co", "4c", 0.0348, 0.25, 0.2173], ["Co", "4c", 0.1732, 0.25, 0.5638], ["Si", "4c", 0.2039, 0.25, 0.894]], "relaxed_in": "RPBE", "starting_structure": "a measured one from the Crystallography Open Database", "before_relaxation": {"space_group": "Pnma", "cell": {"a": 4.918, "b": 3.738, "c": 7.109}, "sites": [["Co", "4c", 0.038, 0.25, 0.218], ["Co", "4c", 0.174, 0.25, 0.562], ["Si", "4c", 0.202, 0.25, 0.889]]}}, "values": {"volume_Å3_per_atom": 10.89, "density_g_per_cm3": 7.42, "formation_energy_eV_per_atom": -0.396, "band_gap_eV": 0.0, "magnetic_order": "ferromagnetic", "net_spin_moment_μB_per_formula_unit": 0.87, "largest_atomic_spin_moment_μB": 0.61}, "measured": ["Measured at an unlisted temperature: a = 4.918 Å, b = 3.738 Å and c = 7.109 Å (Wyckoff, Crystal Structures, volume 1, 1963; COD 9009209). The relaxed volume is the same. In the measured cell, the relaxed fractional coordinates put every atom within 0.04 Å of its measured place."], "notes_on_the_results": {"notes": ["Relaxed Co₂Si: space group Pnma, 12 atoms in the primitive cell, 10.89 Å³ per atom, 7.42 g/cm³", "Neighbours: Co1 has 5 Si (2 at 2.35, 1 at 2.44 and 2 at 2.59 Å) and 8 Co at 2.51 to 2.67 Å. Co2 has 5 Si (4 at 2.31 to 2.34 and 1 at 2.63 Å) and 8 Co at 2.55 to 2.69 Å. Si has 10 Co at 2.31 to 2.63 Å. The shortest Si–Si distance is 3.13 Å.", "Formation energy: −0.396 eV per atom, from ferromagnetic hcp Co (space group P6_3/mmc) and Si (space group Fd-3m).", "Magnetism: ferromagnetic, with a net moment of 0.87 μB per formula unit (μ₀M = 0.311 T). The moments within atomic spheres, whose radii are about 0.4 of each atom's shortest bond and so grow with it, are Co1 0.61, Co2 0.36, Si −0.03 μB. DFT often gives a metal weak moments that the real one lacks, so these may not be real.", "This is the lowest state found from 18 collinear starts. On the structure relaxed from parallel spins, rougher runs with fewer k-points give the states these energies in meV per Co, by the share of pairs that are opposed: parallel, 0; half of Co1–Co1 at 2.51 Å and none of Co1–Co2 at 2.60 Å (0.5 μB on only 3/4 of the Co), +5.3; none of Co1–Co1 at 2.51 Å, half of Co1–Co2 at 2.60 Å and none of Co2–Co2 at 3.61 Å (0.2 to 0.4 μB on Co), +6.7. The list leaves out further states, from +7.6 up.", "Band gap (RPBE): none, so it is a metal. The density of states at the Fermi level, averaged over about 0.1 eV, is 0.95 per eV per atom. Its spin polarisation is 22%, in favour of the minority spin."]}, "run_times": {"this_calculation": ["RPBE single point, 4 runs (12 atoms): from 8 s (72 k-points, spin-polarised) to 29 s (240 k-points, spin-polarised, light settings) on 4 vCPUs, summing to 63 s.", "RPBE single point, 11 runs (spin-polarised): from 7 s (24 atoms, 120 k-points, light settings) to 27 s (24 atoms, 360 k-points) on 16 vCPUs, summing to 2.4 min.", "RPBE relaxation (12 atoms, 320 k-points, spin-polarised, 7 steps): 25 s on 16 vCPUs (Intel Xeon).", "RPBE single point, 8 runs (spin-polarised, light settings): from 26 s to 6.1 min (both of those: 12 atoms, 240 k-points) on 4 vCPUs, summing to 23 min.", "RPBE single point, 5 runs (12 atoms, 240 k-points, spin-polarised, light settings): 47 to 69 s each on 16 vCPUs (AMD EPYC), summing to 4.6 min.", "RPBE relaxation, with its SCF unconverged (24 atoms, 144 k-points, spin-polarised, 3 steps): 11 min on 16 vCPUs (Intel Xeon).", "RPBE relaxation (24 atoms, 144 k-points, spin-polarised, 3 steps): 17 min on 16 vCPUs (Intel Xeon).", "RPBE single point with band energies (12 atoms, 720 k-points, bands at 294 k-points, spin-polarised): 25 s on 16 vCPUs (Intel Xeon).", "Together these used 11 vCPU-hours."]}}